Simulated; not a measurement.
{"formula": "NbV2Pd6", "space_group": "C2/m", "property": "Bader charges", "method": {"name": "r²SCAN, with Bader's analysis of the density", "program": "our DFT code", "known_error": "In our tests on over 100 crystals, our DFT code's and VASP's mean charges of an element differed by 0.01 e in the median, and by about 0.3 e at most, in perchlorates, where our DFT code's match a calculation with all the electrons."}, "notes": ["Sites are numbered by element in the order of the structure's list, and are given only where an element's atoms differ by 0.05 e or more.", "A Bader charge is not an oxidation state: in a salt it's usually smaller, and in an alloy it also counts how the atoms share the space.", "Our own script averages the atoms' charges, and gives any maximum of the density on a bond between two like atoms of a non-metal or metalloid to those atoms.", "Electrons between the atoms, as in an electride, count as an atom's unless the density has a maximum there.", "The remaining notes are on the crystal's structure and ground state.", "r²SCAN can give a metal moments that are too large, or that the real one lacks, and can choose the wrong order."], "structure": {"cell": {"a": 4.786, "b": 13.797, "c": 4.734, "beta": 119.4}, "sites": [["Nb", "2a", 0, 0, 0], ["V", "4h", 0, 0.1683, 0.5], ["Pd", "4i", 0.3227, 0, 0.6621], ["Pd", "8j", 0.1653, 0.333, 0.8353]], "relaxed_in": "r²SCAN", "starting_structure": "a calculated one from the Alexandria database"}, "values": {"mean_charges_e": {"Nb": 1.48, "V": 1.22, "Pd": -0.65}, "charges_of_unlike_sites_e": {"Pd1": -0.69, "Pd2": -0.63}, "mean_basin_volumes_Å3": {"Nb": 12.8, "V": 10.5, "Pd": 17.1}}, "ground_state": {"method": "r²SCAN", "program": "our DFT code", "energy_above_hull_meV_per_atom": 63, "magnetic_order": "antiferromagnetic"}, "run_times": {"this_property": ["Our DFT code, r²SCAN single point with Bader charges (18 atoms, 324 k-points, spin-polarised): 1.8 min on 16 vCPUs (AMD EPYC)."]}}